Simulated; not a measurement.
{"formula": "Sr2NiPtO6", "space_group": "Cm", "property": "band gap", "method": {"name": "HSE06, without phonons or spin–orbit coupling", "program": "dft", "known_error": "In our tests on 44 magnetic insulators of 3d metals, HSE06 missed the measured gap, mostly an edge of absorption, by 0.7 eV on average, and was usually too wide."}, "notes": ["Those differ slightly, which adds to the error of any difference between the runs, and can by itself fail a check.", "Whether the gap is direct is judged in the zone of the magnetic cell, which is twice as large as the crystal's primitive cell and folds its bands.", "HSE06 with spin–orbit coupling isn't set up here for magnets.", "Spin–orbit coupling, which is left out, may change this gap.", "The remaining notes are on the crystal's structure and ground state.", "The crystal's structure is within 0.1 Å of space group C2/m.", "The ground state's two gaps alone don't show whether spin–orbit coupling has inverted the bands.", "The magnetic orders were compared without spin–orbit coupling, which is strong on Pt, and can change which is lowest.", "r²SCAN+U can choose the wrong magnetic order, or give one to a crystal that really has none."], "caution": "Some of these results are doubtful; see the notes after them.", "structure": {"cell": {"a": 9.635, "b": 5.528, "c": 5.655, "beta": 125.77}, "sites": [["Sr", "2a", 0, 0, 0], ["Sr", "2a", 0.4985, 0, 0.5038], ["Ni", "2a", 0.7477, 0, 0.2486], ["Pt", "2a", 0.2488, 0, 0.75], ["O", "2a", 0.0038, 0, 0.4466], ["O", "2a", 0.4941, 0, 0.0628], ["O", "4b", 0.2164, 0.2471, 0.9615], ["O", "4b", 0.2844, 0.2462, 0.5431]], "relaxed_in": "r²SCAN+U (U = 2.4 eV on Ni)", "starting_structure": "a calculated one from the Open Quantum Materials Database"}, "values": {"band_gap_eV": 0.81, "gap_type": "indirect", "least_direct_gap_eV": 0.85, "band_gap_with_spin_orbit_eV": null, "sizes_of_the_largest_moments_within_atomic_spheres_μB": {"Ni": 1.69, "Pt": 0.64, "O": 0.22}}, "ground_state": {"method": "r²SCAN+U", "program": "dft", "energy_above_hull_meV_per_atom": 42, "band_gap_eV": 0.0, "band_gap_with_spin_orbit_eV": 0.06, "magnetic_order": "antiferromagnetic", "kind_of_order_is_decided_in_this_method": false}, "notes_on_the_results": {"notes": ["HSE06 can hold up moments and open a false gap in a compound of a 4d or 5d metal that is really a metal, as many ruthenates and molybdates are.", "The structure was relaxed as a metal's, since r²SCAN+U leaves it no gap.", "The remaining notes are on the crystal's structure and ground state.", "The crystal's relaxation began in space group R-3 with 10 atoms in the primitive cell, and didn't keep that symmetry.", "The magnetic order is undecided, since the lowest states are too close to rank with confidence.", "The crystal comes out as a metal with its U, which suits insulators: a U favours moments, and an order of charges or orbitals that would open a gap can be missed."]}, "run_times": {"this_property": ["HSE06 single point with band energies, 2 runs (20 atoms, 75 k-points, spin-polarised): 4.9 min (bands at 7 k-points) and 7.4 min (bands at 17 k-points) on 16 vCPUs (AMD EPYC).", "PBEsol+U single point, 4 runs (20 atoms, 12 k-points, spin-polarised): 15 to 17 s each on 4 vCPUs (AMD EPYC), summing to 63 s.", "PBEsol+U search for the lowest filling of the orbitals (20 atoms, 12 k-points, spin-polarised, light settings): 75 s on 4 vCPUs (AMD EPYC).", "HSE06 single point with band energies (20 atoms, 75 k-points, bands at 17 k-points, spin-polarised): 2.8 h on 16 vCPUs (AMD EPYC).", "Together these used 47 vCPU-hours."]}}